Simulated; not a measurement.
{"formula": "La6GaGe2", "space_group": "Immm", "property": "plasma frequency and Fermi velocity", "method": {"name": "r²SCAN", "program": "The DFT code and BoltzTraP2 26.3.1", "known_error": "In our tests on 28 metals, its plasma frequencies missed the measured ones by 13% in the median and were mostly too high, most of all in the magnets Fe and FeSn, at 1.7 and 2.6 times the measured."}, "notes": ["BoltzTraP2 interpolated the bands from 439 irreducible k-points. The sums over the Fermi surface are at 300 K, without spin–orbit coupling. The plasma frequency is Drude's, unscreened. All electrons are taken to have one mean free path λ, which isn't calculated. Correlations that make electrons heavier are left out.", "These are the figures of the magnetic order that is given, and can change much with that order."], "caution": "The crystal's structure or ground state is in some doubt; see the notes after the results.", "structure": {"cell": {"a": 9.998, "b": 10.527, "c": 10.548}, "sites": [["La", "8l", 0, 0.1962, 0.256], ["La", "8m", 0.2891, 0, 0.33], ["La", "8n", 0.2651, 0.1743, 0], ["Ga", "2a", 0, 0, 0], ["Ga", "2c", 0.5, 0.5, 0], ["Ge", "4g", 0, 0.3587, 0], ["Ge", "4j", 0.5, 0, 0.1179]], "relaxed_in": "r²SCAN", "starting_structure": "a calculated one from the Alexandria database"}, "values": {"plasma_frequency_eV": 1.52, "rms_fermi_velocity_1e5_m_per_s": 2.15, "resistivity_times_mean_free_path_1e-16_ohm_m2": 49.7, "lowest_plasma_frequency_eV": 1.11, "highest_plasma_frequency_eV": 1.9, "resistivity_times_mean_free_path_along_best_axis_1e-16_ohm_m2": 35.4, "resistivity_times_mean_free_path_along_worst_axis_1e-16_ohm_m2": 84.5, "spin_polarisation_of_current_percent": -7}, "ground_state": {"method": "r²SCAN", "program": "dft", "energy_above_hull_meV_per_atom": 65, "magnetic_order": "ferromagnetic", "kind_of_order_is_decided_in_this_method": false}, "notes_on_the_results": {"notes": ["The plasma frequency is 1.90 eV along b, 1.45 along c and 1.11 along a, with a root mean square of 1.52.", "The resistivity times λ is 35.4 × 10⁻¹⁶ Ω m² along b, 49.3 along c and 84.5 along a, with a harmonic mean of 49.7.", "The mean plasma frequency is 1.04 eV for the majority spin and 1.11 eV for the minority spin, which add in squares. In these sums the two spins have 0.31 and 0.28 states per eV and atom, with root-mean-square velocities of 2.01 and 2.29 × 10⁵ m/s. With one relaxation time, the current's spin polarisation is 7%, in favour of the minority spin.", "The remaining notes are on the crystal's structure and ground state.", "The magnetic order is undecided, since the lowest states are too close to rank with confidence. DFT often gives a metal weak moments that the real one lacks, so this one's may not be real."]}, "run_times": {"this_property": ["r²SCAN single point with band energies, 7 runs (18 atoms, 192 k-points, spin-polarised): from 58 s (bands at 38 k-points) to 4.4 min (bands at 439 k-points) on 16 vCPUs (AMD EPYC), summing to 20 min.", "BoltzTraP2, band interpolation and Boltzmann transport, 4 runs (18 atoms): from 4 s (21 bands, 38 irreducible k-points) to 6 s (23 bands, 439 irreducible k-points) on 4 vCPUs (Intel Xeon), summing to 20 s.", "Together these used 5.4 vCPU-hours."]}}